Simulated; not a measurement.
{"formula": "Sc3TaO7", "space_group": "Cmcm", "property": "electronic permittivity and Born charges", "method": {"name": "HSE06 perturbation theory, with the ions held, on the structure from r²SCAN", "program": "dft", "known_error": "In our tests of HSE06 on 19 crystals without moments, the electronic permittivity was typically 2% from the measured one, and at worst 35% too low."}, "notes": ["The indices and the reflectance, at normal incidence, hold well below the gap and above the vibrations, and the polarisability is by Clausius and Mossotti's relation. A single permittivity is a mean over directions, and the single index and the reflectance follow from the mean electronic permittivity. The principal indices are listed lowest first, and the birefringence is their spread.", "Tensors have x along a and y in the plane of a and b, and a Born tensor is that of the atom at its site's listed position, with a row for each direction of the field. An element's sites are numbered in the structure's order.", "The values leave out spin–orbit coupling.", "The remaining notes are on the crystal's structure and ground state.", "In a wide-gap oxide of Ti, V, Nb, Ta, Mo or W, the gap in r²SCAN is typically 0 to 15% below the measured edge of absorption, by our tests."], "caution": "Some of these results are doubtful; see the notes after them.", "structure": {"cell": {"a": 7.063, "b": 9.992, "c": 7.141}, "sites": [["Sc", "4a", 0, 0, 0], ["Sc", "8g", 0.2309, 0.2644, 0.25], ["Ta", "4b", 0, 0.5, 0], ["O", "4c", 0, 0.1425, 0.25], ["O", "4c", 0, 0.4186, 0.25], ["O", "4c", 0, 0.8724, 0.25], ["O", "16h", 0.2055, 0.3725, 0.5392]], "relaxed_in": "r²SCAN", "starting_structure": "a guess, made by putting other elements into another crystal's structure, and relaxing or resizing it with learned potentials"}, "values": {"electronic_permittivity": 4.44, "refractive_index": 2.11, "principal_refractive_indices": [2.071, 2.115, 2.138], "birefringence": 0.068, "reflectance_below_the_gap": 0.127, "electronic_polarisability_Å3_per_formula_unit": 16.1, "electronic_permittivity_tensor": [[4.57, 0, 0], [0, 4.47, 0], [0, 0, 4.29]], "born_charges_e": [{"site": "Sc1", "mean": 3.98, "tensor": [[4.06, 0, 0], [0, 3.55, 0.06], [0, 0.02, 4.35]]}, {"site": "Sc2", "mean": 3.98, "tensor": [[3.8, -0.01, 0], [0.28, 4.33, 0], [0, 0, 3.79]]}, {"site": "Ta", "mean": 6.84, "tensor": [[7.62, 0, 0], [0, 6.72, -0.54], [0, -0.88, 6.18]]}, {"site": "O1", "mean": -2.67, "tensor": [[-3.01, 0, 0], [0, -2.73, 0], [0, 0, -2.26]]}, {"site": "O2", "mean": -2.76, "tensor": [[-1.74, 0, 0], [0, -2.33, 0], [0, 0, -4.21]]}, {"site": "O3", "mean": -2.64, "tensor": [[-2.79, 0, 0], [0, -2.51, 0], [0, 0, -2.63]]}, {"site": "O4", "mean": -2.68, "tensor": [[-2.93, 1.04, -0.2], [0.99, -2.84, 0.24], [-0.35, 0.48, -2.25]]}]}, "ground_state": {"method": "r²SCAN", "program": "dft", "energy_above_hull_meV_per_atom": 108, "magnetic_order": "none"}, "notes_on_the_results": {"notes": ["Those differ slightly, which adds to the error of any difference between the runs, and can by itself fail a check.", "The field's k-mesh was a little too coarse. So HSE06's response is corrected by two thirds of the change that r²SCAN shows from that mesh to a converged one, since HSE06's electronic permittivity changed by about that share in our tests. Uncorrected, the mean electronic permittivity is 4.36.", "The structure's stability wasn't tested in HSE06. In r²SCAN a vibration at Γ is imaginary, at 155i cm⁻¹.", "The remaining notes are on the crystal's structure and ground state.", "Another structure of this formula, one built by analogy with a form of Y₃TaO₇, in space group C222_1, lies 13 meV per atom below the crystal."]}, "run_times": {"this_property": ["HSE06 single point (22 atoms, 8 k-points): 12 s on 16 vCPUs (AMD EPYC).", "HSE06 DFPT permittivity and Born charges with their ground state (22 atoms, 8 k-points): 5.5 min on 16 vCPUs (AMD EPYC).", "r²SCAN DFPT permittivity and Born charges with their ground state (22 atoms, 8 k-points): 65 s on 4 vCPUs (AMD EPYC).", "r²SCAN DFPT permittivity and Born charges with their ground state (22 atoms, 48 k-points, further k-points of its own for the field's response): 22 s on 16 vCPUs (AMD EPYC).", "Together these used 1.7 vCPU-hours."]}}